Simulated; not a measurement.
{"formula": "Te", "space_group": "P3_121", "property": "Pockels effect", "method": {"name": "r²SCAN perturbation theory for χ⁽²⁾, the Raman tensors and the Born charges, and r²SCAN+rVV10 finite displacements for the vibrations at Γ, in a clamped cell at 0 K and at low optical frequency", "program": "The DFT code, with our own scripts for combining those by Veithen, Gonze and Ghosez's formula", "known_error": "The error of these figures isn't known, since our tests against measurement counted no such run."}, "notes": ["If spin–orbit coupling, which this response leaves out, makes the real gap narrower than r²SCAN's is without it, the electrons' response is probably larger, and if it closes or inverts the gap these values don't hold.", "The remaining notes are on the crystal's structure and ground state.", "The ground state's two gaps alone don't show whether spin–orbit coupling has inverted the bands.", "With spin–orbit coupling a gap in r²SCAN+rVV10 is usually too narrow, unless the bands are inverted, so it needn't be nearer the real one than the gap without."], "caution": "Some of these results are doubtful; see the notes after them.", "structure": {"cell": {"a": 4.466, "c": 5.949}, "sites": [["Te", "3a", 0.2649, 0, "1/3"]], "relaxed_in": "r²SCAN+rVV10", "starting_structure": "a measured one from the Crystallography Open Database"}, "values": {"largest_r_pm_per_V": null, "largest_n3r_pm_per_V": null, "largest_n3r_over_the_permittivity_along_the_field_pm_per_V": null}, "ground_state": {"method": "r²SCAN+rVV10", "program": "dft", "energy_above_hull_meV_per_atom": 0, "magnetic_order": "none"}, "notes_on_the_results": {"notes": ["This run failed a check, so its figures are only in these notes, as calculated, and aren't given as values. In r²SCAN+rVV10 the least direct gap is only 0.33 eV, which is too small for us to rely on a response of third order.", "The electrons' response keeps r²SCAN's own gap, which is about 0.7 eV on its k-mesh, though a mesh can miss the band edges. The cell is clamped, as above its acoustic resonances, so the part that a piezoelectric strain adds is left out.", "r in pm/V, with its electrons' and its ions' parts in brackets, and x along a and z along c: r₁₁ = −7.88 (−4.60, −3.29), r₄₁ = +0.11 (0.00, +0.11), and symmetry gives the rest.", "The largest coefficient for any polarisation of the light and direction of the field is 7.89 pm/V, for light polarised along a and a field along a. The clamped permittivity along that field is 38.1.", "Of that coefficient, taken as positive, the electrons give +4.60 pm/V and the ions +3.29. The ions' largest parts come from the vibrations at 89 cm⁻¹ (+4.23 pm/V, with its kinetic energy 100% on Te) and 137 cm⁻¹ (−0.95 pm/V, with 100% on Te).", "The electrons' refractive index n at low frequency is 5.214 for light polarised across c and 6.635 along it. A field E changes the refractive index n by −n³rE/2.", "The product n³r reaches 1118 pm/V, for about the same light and field as r.", "The ratio of n³r to the clamped permittivity along the field reaches 29.4 pm/V, for about the same light and field as r.", "The remaining notes are on the crystal's structure and ground state.", "Learned potentials relaxed some other structures of this formula and put them higher, and DFT didn't calculate them, so one may still be lower.", "In r²SCAN+rVV10, a gap as narrow as this crystal's is often half the real one, or less."]}, "run_times": {"this_property": ["r²SCAN DFPT Raman tensors and χ⁽²⁾ with their ground state (3 atoms, 100 k-points, 1,960-point k-mesh for the field's response in a reduced basis): 15 min on 16 vCPUs (Intel Xeon).", "r²SCAN+rVV10 finite-difference Γ-point phonons with their ground state (3 atoms, 525 k-points): 44 s on 16 vCPUs (Intel Xeon).", "r²SCAN DFPT permittivity and Born charges with their ground state (3 atoms, 525 k-points, 3,360-point k-mesh for the field's response in a reduced basis): 4.3 min on 16 vCPUs (Intel Xeon).", "Together these used 5.4 vCPU-hours."]}}